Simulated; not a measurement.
{"series": "On chlorides, heavier halides and chlorinated surfaces, a metal atom takes 1 I in exchange for the surface's halide", "what_changes": "the surface", "about": "These values are gathered from the members' own records, and the series may have further members that aren't given here. A pair of members is compared in the methods that have both. The methods disagree on it if two put it in opposite orders, each by more than any stated margin, and it's otherwise too close to tell if one is within that margin. Signs are counted likewise. A percentage is null where the mean size is within the margin. Agreement between methods doesn't show that they're right.", "quantities": [{"quantity": "the energy to take up the last ligand from its acid, in eV"}, {"quantity": "the energy for the atom to leave with its ligands, in eV"}, {"quantity": "the energy of the whole removal from this site, in eV"}, {"quantity": "the energy of the whole removal from the bulk crystal, in eV", "methods_and_checks": ["A model of a step in thermal atomic layer etching. Materials and reagents are varied systematically, so this pair needn't be a known or workable etch. Each value is the energy of its equation's right side less the left, so a large positive one is a very unfavourable step. What isn't in square brackets is a gas. Each gas is the one written molecule, though some would condense or form dimers, as those of Al and Ga do strongly. Plane-wave PAW DFT, with no zero-point terms. Learned potentials proposed the structures, r²SCAN+rVV10 converged them, and any other method is a single point on those. RPBE has no dispersion term, so can put a state that dispersion binds, as it does a large adsorbed molecule, far too high. This sort missed our check against the temperatures at which chlorosilanes and TiCl₄ begin to etch fluoride powders, which tests only an order. Over 17 cases, the energy of an atom's whole removal from one flat face in r²SCAN+rVV10 put 28 of 38 like pairs (74%) in the measured order, where the mark was 75% and chance gives 50%. Those cases rest on seven slabs, and no other ligand or sort of surface was tested. With two or more ligands on the atom, one search alone can miss a far lower form. "], "members": [{"member": "AgCl(100)", "note": "[Ag's share of the crystal] + HI → AgI + HCl. It doesn't depend on the face. Its own record lists a doubt.", "r²SCAN+rVV10": 1.89, "HSE06-D3(BJ)": 1.78, "rev-vdW-DF2": 1.46, "RPBE": 0.45, "ωB97M-V": 1.76}, {"member": "CoCl₂(10-14)", "note": "[Co's share of the crystal] + HI → CoClI + HCl. It doesn't depend on the face.", "r²SCAN+rVV10": 2.12, "HSE06-D3(BJ)": 2.15, "rev-vdW-DF2": 1.69, "RPBE": 0.56, "ωB97M-V": 2.22}, {"member": "CoCl₂(10-14) with one added CoCl₂ unit", "note": "[Co's share of the crystal] + HI → CoClI + HCl. It doesn't depend on the face.", "r²SCAN+rVV10": 2.12, "HSE06-D3(BJ)": 2.15, "rev-vdW-DF2": 1.69, "RPBE": 0.56, "ωB97M-V": 2.22}, {"member": "CuCl(110)", "note": "[Cu's share of the crystal] + HI → CuI + HCl. It doesn't depend on the face. Its own record lists a doubt.", "r²SCAN+rVV10": 2.22, "HSE06-D3(BJ)": 2.08, "rev-vdW-DF2": 1.79, "RPBE": 0.91, "ωB97M-V": 1.89}, {"member": "CuCl₂(001)", "note": "[Cu's share of the crystal] + HI → CuClI + HCl. It doesn't depend on the face. rev-vdW-DF2 is less sure here.", "r²SCAN+rVV10": 1.59, "HSE06-D3(BJ)": 1.7, "rev-vdW-DF2": 1.12, "RPBE": 0.08}, {"member": "FeCl₂(10-14)", "note": "[Fe's share of the crystal] + HI → FeClI + HCl. It doesn't depend on the face. Its own record lists a doubt.", "r²SCAN+rVV10": 2.06, "HSE06-D3(BJ)": 2.1, "rev-vdW-DF2": 1.79, "RPBE": 0.57}, {"member": "LaCl₃(10-10)", "note": "[La's share of the crystal] + HI → LaCl₂I + HCl. It doesn't depend on the face.", "r²SCAN+rVV10": 3.51, "HSE06-D3(BJ)": 3.64, "rev-vdW-DF2": 3.24, "RPBE": 1.54, "ωB97M-V": 3.82}, {"member": "MgCl₂(10-14)", "note": "[Mg's share of the crystal] + HI → MgClI + HCl. It doesn't depend on the face.", "r²SCAN+rVV10": 2.64, "HSE06-D3(BJ)": 2.67, "rev-vdW-DF2": 2.37, "RPBE": 1.46, "ωB97M-V": 2.64}, {"member": "MnCl₂(10-14)", "note": "[Mn's share of the crystal] + HI → MnClI + HCl. It doesn't depend on the face.", "r²SCAN+rVV10": 2.18, "HSE06-D3(BJ)": 2.25, "rev-vdW-DF2": 1.81, "RPBE": 0.75, "ωB97M-V": 2.33}, {"member": "NiCl₂(10-14)", "note": "[Ni's share of the crystal] + HI → NiClI + HCl. It doesn't depend on the face.", "r²SCAN+rVV10": 2.37, "HSE06-D3(BJ)": 2.33, "rev-vdW-DF2": 1.76, "RPBE": 0.61, "ωB97M-V": 2.44}, {"member": "NiCl₂(10-14) with one added NiCl₂ unit", "note": "[Ni's share of the crystal] + HI → NiClI + HCl. It doesn't depend on the face.", "r²SCAN+rVV10": 2.37, "HSE06-D3(BJ)": 2.33, "rev-vdW-DF2": 1.76, "RPBE": 0.61, "ωB97M-V": 2.44}, {"member": "α-PdCl₂(110)", "note": "[Pd's share of the crystal] + HI → PdClI + HCl. In r²SCAN+rVV10 another spin of PdClI lies within 0.3 eV, which the other methods didn't calculate and may prefer. It doesn't depend on the face.", "r²SCAN+rVV10": 2.36, "HSE06-D3(BJ)": 2.5, "rev-vdW-DF2": 2.09, "RPBE": 0.86}, {"member": "δ-ZnCl₂(100)", "note": "[Zn's share of the crystal] + HI → ZnClI + HCl. It doesn't depend on the face.", "r²SCAN+rVV10": 1.35, "HSE06-D3(BJ)": 1.32, "rev-vdW-DF2": 1.06, "RPBE": 0.18, "ωB97M-V": 1.3}], "agreement": {"margin": 0.03, "all methods but RPBE": {"on_each_member's_sign": {"agree": 13, "disagree": 0}, "on_each_pair's_order": {"agree": 61, "disagree": 7, "too_close_to_tell": 10}}, "all methods": {"on_each_member's_sign": {"agree": 13, "disagree": 0}, "on_each_pair's_order": {"agree": 59, "disagree": 11, "too_close_to_tell": 8}}, "HSE06-D3(BJ) against r²SCAN+rVV10": {"on_each_member's_sign": {"agree": 13, "disagree": 0}, "on_each_pair's_order": {"agree": 70, "disagree": 3, "too_close_to_tell": 5}, "mean_difference": 0.0169, "mean_absolute_difference_as_percent_of_the_mean_size": 3.3, "mean_absolute_difference_in_changes_between_members_as_percent_of_their_mean_size": 18.3}, "rev-vdW-DF2 against r²SCAN+rVV10": {"on_each_member's_sign": {"agree": 13, "disagree": 0}, "on_each_pair's_order": {"agree": 63, "disagree": 4, "too_close_to_tell": 11}, "mean_difference": -0.396, "mean_absolute_difference_as_percent_of_the_mean_size": 17.9, "mean_absolute_difference_in_changes_between_members_as_percent_of_their_mean_size": 24.8}, "ωB97M-V against r²SCAN+rVV10": {"on_each_member's_sign": {"agree": 10, "disagree": 0}, "on_each_pair's_order": {"agree": 40, "disagree": 3, "too_close_to_tell": 2}, "mean_difference": 0.029, "mean_absolute_difference_as_percent_of_the_mean_size": 5.8, "mean_absolute_difference_in_changes_between_members_as_percent_of_their_mean_size": 32.8}, "RPBE against r²SCAN+rVV10": {"on_each_member's_sign": {"agree": 13, "disagree": 0}, "on_each_pair's_order": {"agree": 66, "disagree": 6, "too_close_to_tell": 6}, "mean_difference": -1.51, "mean_absolute_difference_as_percent_of_the_mean_size": 68.2, "mean_absolute_difference_in_changes_between_members_as_percent_of_their_mean_size": 46.9}}}]}